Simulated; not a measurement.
{"formula": "CuScHfSe4", "space_group": "Imma", "property": "point defect", "of": {"defect": "Cu vacancy"}, "method": {"name": "HSE06 supercell at one k-point, with the atoms held where r²SCAN left them after a search in PBEsol, and corrected for its size", "program": "VASP 6.6.1, with our DFT code for the band gap and the permittivities, and pydefect 0.10.1 for the correction", "known_error": "This sort of defect wasn't checked systematically, but donors' levels deeper than 0.1 eV were 0.3 eV from measured ones on average, and anion vacancies' 0.5 eV; those tests had no host whose gap r²SCAN closes."}, "notes": ["A shallow level's depth isn't the hybrid's own, since the model takes its mass and permittivity from the study in r²SCAN.", "The values leave out spin–orbit coupling.", "The remaining notes are on the crystal's structure and ground state.", "r²SCAN puts Cu's and Ag's filled d levels too high, so such a compound's gap is typically 0.6 to 1.1 eV too narrow, and can close."], "caution": "Some of these results are doubtful; see the notes after them.", "structure": {"cell": {"a": 7.692, "b": 7.707, "c": 10.906}, "sites": [["Cu", "4e", 0, 0.25, 0.6198], ["Sc", "4a", 0, 0, 0], ["Hf", "4c", 0.25, 0.25, 0.25], ["Se", "8h", 0, 0.0066, 0.2494], ["Se", "8i", 0.2443, 0.25, 0.0062]], "relaxed_in": "r²SCAN", "starting_structure": "a calculated one from the Alexandria database"}, "values": {"host_band_gap_eV": 0.59, "stable_charges": [0, -1], "transition_levels": [{"charges": "0/-1", "above_valence_band_eV": 0.0, "below_conduction_band_eV": 0.59, "kind": "shallow acceptor"}]}, "ground_state": {"method": "r²SCAN", "program": "our DFT code", "energy_above_hull_meV_per_atom": 0, "magnetic_order": "none"}, "notes_on_the_results": {"notes": ["Charges from +1 to −1 were calculated, in a supercell of 56 atoms whose images lie 10.9 Å apart. There, at one mean-value k-point, away from Γ, VASP relaxed six defect structures with PBEsol, and then, with r²SCAN, the best at each charge that the defect held. A relaxation stops, often at its first step in the second functional, once it is predicted to gain under 4 meV more in the first or 8 meV in the second, and that gain is counted. One that runs out of steps may have up to 50 meV left. The size correction (after Kumagai and Oba) uses a static permittivity of 19 to 32 by axis, from our DFT code's perturbation theory with r²SCAN. That functional gives this crystal next to no gap, so the permittivity is a rough one, from a coarse k-mesh that avoids the points of high symmetry.", "VASP then ran HSE06 on two of the defect's structures and on the perfect cell, with the atoms held. Those are the states that were stable in r²SCAN or might become so, and the hybrid hasn't tested any other charge. The valence-band top is the perfect cell's highest level, moved by r²SCAN's step from its k-point to the true top, and the gap of 0.6 eV is HSE06's by our DFT code.", "As the Fermi level rises through the gap, the defect's charge goes from 0 to −1. (0/−1) is shallow: no deeper state of its hole was found, and a hydrogen-like model with a calculated band mass of 0.36 free-electron masses binds it by under 0.01 eV. No positive state was found to be stable in the gap.", "Counting from the valence-band top, the study from r²SCAN's energies, in the same gap, has (0/−1) shallow, under 0.01 eV from the valence-band top by a hydrogen-like model.", "At a charge of −1, its 4 nearest Se (at first 2.40 to 2.44 Å away) move by under 0.05 Å on average.", "In HSE06 some of the charge is in a band at a charge of 0, so that state is left out.", "These further numbers aren't settled. A state at a charge of 0 isn't counted, since some of the charge is in a band. If it is counted, then by HSE06's own states, at 0 and −1, (0/−1) lies 0.04 eV inside the valence band. The energy of so spread a hole depends on the cell. At its one k-point, the perfect crystal's highest filled level lies 0.22 eV below the valence-band top, and the hole gains up to 0.10 eV by exchange with itself.", "With so narrow a gap in r²SCAN the bands are far from parabolic, so the band mass is rough, and so is a shallow level's depth.", "In r²SCAN the crystal's bands meet or nearly do, so its step to the valence-band top is rough."]}, "run_times": {"this_property": ["Our DFT code, r²SCAN single point (14 atoms, 3×3×3 k-mesh): 18 s on 4 vCPUs (Intel Xeon).", "Our DFT code, HSE06 single point, 2 runs (14 atoms, 48 k-points): 1.9 to 3.6 min each on 16 vCPUs (Intel Xeon).", "Our DFT code, HSE06 single point with band energies (14 atoms, 48 k-points, bands at 4 k-points): 4.6 min on 16 vCPUs (Intel Xeon).", "Our DFT code, r²SCAN single point with band energies (14 atoms, 4×4×4 k-mesh, bands at 4 k-points): 27 s on 4 vCPUs (Intel Xeon).", "Our DFT code, r²SCAN DFPT permittivity and Born charges with their ground state (14 atoms, 3×3×3 k-mesh): 7.3 min on 16 vCPUs (Intel Xeon).", "Our DFT code, r²SCAN DFPT Γ-point phonons with their ground state (14 atoms, 3×3×3 k-mesh): 34 min on 16 vCPUs (Intel Xeon).", "pydefect, finite-size charge corrections, 6 runs: 2 to 3 s each on 4 vCPUs, summing to 15 s.", "Its runs, timed or not, include those on the perfect crystal, and the semilocal search for the defect's structures."]}}